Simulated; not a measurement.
{"formula": "Ni2RhIr2", "space_group": "P-3m1", "property": "optical response and colour of a metal", "method": {"name": "r²SCAN", "program": "dft", "known_error": "In our tests on 21 metals, its reflectance near 633 nm missed the measured one by 4 percentage points in the median, but by 19 to 28 in copper, TiN and AuAl₂, and in an earlier test by 38 in VN."}, "notes": ["The spectrum is that of independent particles, without local fields or spin–orbit coupling. The free electrons' damping isn't calculated, but taken as 0.1 eV. The transitions between bands are smeared by 0.1 eV, and their lifetimes, which would smooth peaks and dips, are left out.", "A reflectance is a flat surface's at normal incidence, and the colour is that of its mirror reflection in daylight. They and ε are means over polarisations. The film is free-standing and has that mean ε, and the sunlight is AM1.5G. The sphere is far smaller than the wavelength, and a value for a range is a mean over photon energy.", "These are the figures of the magnetic order that is given, and can change much with that order. The plasma energy and colour can be far off if the moments are false.", "The lowest plasmon is taken as the first energy at which ε₁ rises through zero with an ε₂ under 2, or under 5 if that zero is sharp.", "The remaining notes are on the crystal's structure and ground state.", "r²SCAN can give a metal moments that are too large, or that the real one lacks, and can choose the wrong order."], "structure": {"cell": {"a": 2.667, "c": 10.498}, "sites": [["Ni", "2d", "1/3", "2/3", 0.4076], ["Rh", "1a", 0, 0, 0], ["Ir", "2d", "1/3", "2/3", 0.787]], "relaxed_in": "r²SCAN", "starting_structure": "a calculated one from the Alexandria database"}, "values": {"unscreened_plasma_energy_of_free_electrons_eV": 6.65, "least_unscreened_plasma_energy_over_polarisations_eV": 5.03, "polarisation_of_plasmon_and_onset": "across c", "lowest_plasmon_eV": null, "interband_onset_eV": null, "reflectance_percent": {"450 nm": 71, "550 nm": 74, "633 nm": 76, "650 nm": 76}, "permittivity_at_633_nm": {"ε1": -23, "ε2": 30}, "interband_ε2": {"0.5 eV": 153, "0.75 eV": 124, "1 eV": 82, "1.25 eV": 57, "1.5 eV": 43, "2 eV": 29, "3 eV": 16, "5 eV": 5.5}, "plasmonic_quality_−ε1/ε2_at_633_nm": 0.77, "colour_CIELAB": {"L*": 89, "a*": 0, "b*": 3, "C*": 3}, "sunlight_absorbed_by_an_opaque_piece_percent": 22, "daylight_through_a_10_nm_film_percent": 12, "width_of_hyperbolic_range_eV": 0.0, "absorption_of_a_small_sphere_in_water_um2_per_um3": {"400 to 700 nm": 8.8, "700 to 1350 nm": 1.9}, "mean_interband_ε2_from_800_to_2500_nm": 88}, "ground_state": {"method": "r²SCAN", "program": "dft", "energy_above_hull_meV_per_atom": 76, "magnetic_order": "ferromagnetic"}, "notes_on_the_results": {"notes": ["The free electrons' plasma energy is 6.65 eV (7.3 across c and 5.0 along c). The plasmon is given for light polarised across c, where the crystal conducts best. That polarisation's ε₁ first rises through zero at 9.10 eV, but with an ε₂ of 3.1 that is too damped to count as a plasmon. With such a loss a zero counts only if its width is under a fifth of its energy, and this one's width is more than that energy. That polarisation has no plasmon up to 24 eV.", "For light polarised across c, the ε₂ of the transitions between bands is already over 1 at 0.3 eV, the lowest energy that is looked at, so no onset is given.", "The absorption of a small sphere of it in water has no strong, clear peak between 0.5 and 5 eV, but rises to 81 μm² per μm³ by 5 eV. The sphere's plasmon needs ε₁ near −3.5 and a small ε₂."]}, "run_times": {"this_property": ["r²SCAN single point with independent-particle optics (5 atoms, 2,304 k-points, 95 bands, k·p interpolation between the k-points, spin-polarised): 4.6 min on 4 vCPUs (Intel Xeon)."]}}